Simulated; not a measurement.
{"formula": "Nb2Pd6Pt", "space_group": "C2/m", "property": "relaxed structure and formation energy", "method": {"name": "r²SCAN", "program": "our DFT code", "known_error": "On alloys and other crystals with few anions or none in our tests, it missed measured formation enthalpies by 0.05 eV per atom and volumes by 1.5% on average. Its competing phases and elements may have used any of our builds. Put on one zero, their energies agreed within 0.13 meV per atom in nine of ten, but about one magnetic run in fifty ended in another state."}, "notes": ["A learned potential took the relaxation's first steps, and DFT finished it. No distortion of lower symmetry was looked for, except any that an order of spins or orbitals brings, so the crystal may be unstable against one.", "The values with spin–orbit coupling rest on a further run, with no atom moved. All the others leave it out.", "The hull is built from a list of measured and predicted phases of these elements, in the same method. Most of those were relaxed by a learned potential and then loosely by DFT, which in a few left the potential's cell as it was.", "In our tests the cohesive energies of 22 transition metals missed by 0.4 eV per atom on average, and a compound carries its elements' errors in proportion.", "The states at the Fermi level are averaged over about 0.1 eV.", "A label such as Pd1 counts that element's sites, in the structure's order.", "The formation energy is relative to bcc Nb, fcc Pd (ferromagnetic in r²SCAN, unlike the real metal; the moments lower that metal by about 10 meV per Pd atom) and fcc Pt.", "Our list of phases has no other structure of this formula, so none was compared."], "values": {"formation_energy_eV_per_atom": -0.411, "energy_above_hull_meV_per_atom": 56, "cohesive_energy_eV_per_atom": 5.2, "band_gap_eV": 0.0, "states_at_fermi_level_per_eV_per_atom": 0.54, "unenhanced_sommerfeld_coefficient_mJ_per_K2_per_mol_of_atoms": 1.28, "density_g_per_cm3": 12.21, "volume_Å3_per_atom": 15.41, "magnetic_order": "none", "formation_energy_with_spin_orbit_eV_per_atom": -0.407, "band_gap_with_spin_orbit_eV": 0.0, "states_at_fermi_level_with_spin_orbit_per_eV_per_atom": 0.54, "dimensions_of_bonding": 3, "is_polar": false, "nearest_neighbours_Å": {"Pd–Pd": 2.68, "Nb–Pd": 2.7, "Nb–Pt": 2.74}, "neighbours": {"Nb": "9 Pd at 2.70 to 2.82 Å, 2 Pt at 2.74 Å and 1 Nb at 3.01 Å [cuboctahedron]", "Pd1": "7 Pd at 2.68 to 2.88 Å, 4 Nb (2 at 2.78 and 2 at 2.82 Å) and 1 Pt at 2.79 Å [cuboctahedron]", "Pd2": "3 Nb (2 at 2.72 and 1 at 2.80 Å), 8 Pd at 2.75 to 2.88 Å and 1 Pt at 2.81 Å [cuboctahedron]", "Pd3": "2 Nb at 2.70 and 2.81 Å, 2 Pt at 2.76 Å and 8 Pd at 2.80 to 2.88 Å [cuboctahedron]", "Pt": "4 Nb at 2.74 Å and 8 Pd (4 at 2.76, 2 at 2.79 and 2 at 2.81 Å) [cuboctahedron]"}, "shortest_distances_of_other_pairs_Å": {"Pt–Pt": 3.89}, "lowest_mixture_of_other_formulas": [{"formula": "NbPd3", "space_group": "Pmmn", "share_of_atoms": 0.444, "formation_energy_eV_per_atom": -0.442, "structure_is_from": "the Materials Project"}, {"formula": "NbPd5", "space_group": "Cmmm", "share_of_atoms": 0.333, "formation_energy_eV_per_atom": -0.357, "structure_is_from": "Alexandria"}, {"formula": "NbPdPt2", "space_group": "Pmmn", "share_of_atoms": 0.222, "formation_energy_eV_per_atom": -0.683, "structure_is_by_analogy": true}], "energy_above_that_mixture_meV_per_atom": 56}, "structure": {"cell": {"a": 11.924, "b": 3.888, "c": 6.313, "beta": 108.59}, "sites": [["Nb", "4i", 0.4403, 0, 0.677], ["Pd", "4i", 0.1047, 0, 0.6633], ["Pd", "4i", 0.2211, 0, 0.3375], ["Pd", "4i", 0.3351, 0, 0.9982], ["Pt", "2a", 0, 0, 0]], "relaxed_in": "r²SCAN", "before_relaxation": {"source": "a calculated one from the Alexandria database", "space_group": "C2/m", "cell": {"a": 12.042, "b": 3.925, "c": 6.362, "beta": 108.61}, "sites": [["Nb", "4i", 0.4404, 0, 0.6764], ["Pd", "4i", 0.1046, 0, 0.6631], ["Pd", "4i", 0.2211, 0, 0.3368], ["Pd", "4i", 0.3353, 0, 0.9985], ["Pt", "2a", 0, 0, 0]]}}, "repeats": [{"of": "relaxation and ground state", "report": ["VASP relaxed Nb₂Pd₆Pt again in r²SCAN, from our DFT code's structure but with its own starting spins, with VASP's own PAW files and energies of the elements. Our DFT code's values are in brackets.", "It has space group C2/m, with a = 11.929 Å (11.924 Å), b = 3.888 Å (3.888 Å), c = 6.314 Å (6.313 Å), β = 108.54° (108.59°), and no atom shifted by more than 0.003 Å within the cell.", "Formation energy: −0.413 eV per atom (−0.411).", "Volume: 15.42 Å³ per atom (15.41).", "Gap: 0.00 eV (0.00)."], "run_times": {"this_calculation": ["The learned potential PET-OMat, finite-difference Hessian to precondition DFT's relaxation (9 atoms): 9 s on 4 vCPUs (AMD EPYC)."]}}], "notes_on_the_results": {"notes": ["No lower state came from starting with parallel or opposed spins."]}, "run_times": {"relaxation_and_ground_state": ["The learned potential PET-MAD, first guess at the structure, which DFT may not use (9 atoms): 11 s on 4 vCPUs (AMD EPYC).", "Our DFT code, r²SCAN single point, 8 runs (9 atoms): from 12 s (72 k-points, spin-polarised) to 30 s (225 k-points, spin-polarised, light settings) on 4 vCPUs (AMD EPYC), summing to 2.3 min.", "Our DFT code, r²SCAN single point, 5 runs: from 13 s (9 atoms, 720 k-points) to 30 s (18 atoms, 144 k-points, spin-polarised, light settings) on 16 vCPUs (AMD EPYC), summing to 92 s.", "Our DFT code, r²SCAN relaxation (9 atoms, 270 k-points, 6 steps): 13 s on 16 vCPUs (AMD EPYC).", "Our DFT code, r²SCAN single point with band energies (9 atoms, 360 k-points, bands at 463 k-points): 16 s on 16 vCPUs (AMD EPYC).", "Our DFT code, r²SCAN single point with density of states (9 atoms, 196 k-points, 1,568-point k-mesh for the density of states): 14 s on 16 vCPUs (AMD EPYC).", "Our DFT code, r²SCAN+SOC single point with density of states (9 atoms, 196 k-points, 1,568-point k-mesh for the density of states): 42 s on 16 vCPUs (AMD EPYC).", "Together these used 57 vCPU-minutes."]}}